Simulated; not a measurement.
{"formula": "HfPdAuGa", "space_group": "F-43m", "property": "plasma frequency and Fermi velocity", "method": {"name": "r²SCAN", "program": "The DFT code and BoltzTraP2 26.3.1", "known_error": "In our tests on 28 metals, its plasma frequencies missed the measured ones by 13% in the median and were mostly too high, most of all in the magnets Fe and FeSn, at 1.7 and 2.6 times the measured."}, "notes": ["BoltzTraP2 interpolated the bands from 256 irreducible k-points. The sums over the Fermi surface are at 300 K, without spin–orbit coupling. The plasma frequency is Drude's, unscreened. All electrons are taken to have one mean free path λ, which isn't calculated. Correlations that make electrons heavier are left out."], "structure": {"cell": {"a": 6.478}, "sites": [["Hf", "4a", 0, 0, 0], ["Pd", "4c", 0.25, 0.25, 0.25], ["Au", "4d", 0.75, 0.75, 0.75], ["Ga", "4b", 0.5, 0.5, 0.5]], "relaxed_in": "r²SCAN", "starting_structure": "a calculated one from the Alexandria database"}, "values": {"plasma_frequency_eV": 5.43, "rms_fermi_velocity_1e5_m_per_s": 7.25, "resistivity_times_mean_free_path_1e-16_ohm_m2": 12.4}, "ground_state": {"method": "r²SCAN", "program": "dft", "energy_above_hull_meV_per_atom": 116, "magnetic_order": "none"}, "notes_on_the_results": {"notes": ["On their own k-mesh, these sums have 0.36 states per eV and atom at the Fermi level."]}, "run_times": {"this_property": ["r²SCAN single point with band energies, 5 runs (4 atoms, 9×9×9 k-mesh): from 10 s (bands at 256 k-points) to 38 s (bands at 320 k-points) on 4 vCPUs, summing to 1.7 min.", "BoltzTraP2, band interpolation and Boltzmann transport, 3 runs (4 atoms, 3 bands): from 8 s (47 irreducible k-points) to 9 s (256 irreducible k-points) on 4 vCPUs (AMD EPYC), summing to 25 s.", "Together these used 8.5 vCPU-minutes."]}}